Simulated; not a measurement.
{"formula": "C3H9N9O2", "space_group": "P2_1", "property": "band gap", "method": {"name": "HSE06, without phonons or spin–orbit coupling, but for the values that name the coupling", "program": "dft", "known_error": "In our tests on crystals of molecules or rare-gas atoms, HSE06's gap was 2 to 4.6 eV narrower than our G₀W₀'s and 3.8 narrower than one measured band gap, though 0.3 above one edge of absorption."}, "notes": ["Coordinates of k are in the reciprocal axes of the conventional cell."], "structure": {"cell": {"a": 3.529, "b": 8.186, "c": 13.68, "beta": 93.52}, "sites": [["C", "2a", 0.0108, 0, 0.3151], ["C", "2a", 0.4025, 0.6605, 0.1181], ["C", "2a", 0.3814, 0.9501, 0.5549], ["H", "2a", 0.1103, 0.4544, 0.08], ["H", "2a", 0.1343, 0.6047, 0.9876], ["H", "2a", 0.1619, 0.9647, 0.6069], ["H", "2a", 0.3918, 0.5, 0.2295], ["H", "2a", 0.3643, 0.3904, 0.864], ["H", "2a", 0.3687, 0.188, 0.7427], ["H", "2a", 0.466, 0.3365, 0.4294], ["H", "2a", 0.4584, 0.8408, 0.0182], ["H", "2a", 0.5694, 0.0555, 0.5581], ["O", "2a", 0.0937, 0.7568, 0.8837], ["O", "2a", 0.1769, 0.3017, 0.2618], ["N", "2a", -0.0017, 0.7083, 0.7971], ["N", "2a", 0.0408, 0.8081, 0.4218], ["N", "2a", 0.0875, 0.3425, 0.6676], ["N", "2a", 0.0941, 0.5594, 0.7762], ["N", "2a", 0.1988, 0.0659, 0.3936], ["N", "2a", 0.2071, 0.9416, 0.4562], ["N", "2a", 0.2292, 0.558, 0.0537], ["N", "2a", 0.4863, 0.6115, 0.209], ["N", "2a", 0.4953, 0.8102, 0.0895]], "relaxed_in": "r²SCAN+rVV10", "starting_structure": "a measured one from the Crystallography Open Database"}, "values": {"band_gap_eV": 4.45, "gap_type": "indirect", "valence_top_at": "zone-boundary point k = (0, 0, 0.5)", "conduction_bottom_at": "zone-boundary point k = (0.5, 0, 0)", "least_direct_gap_eV": 4.55, "least_direct_gap_at": "zone-boundary point k = (0, 0, 0.5)", "band_gap_with_spin_orbit_eV": 4.45}, "ground_state": {"method": "r²SCAN+rVV10", "program": "dft", "energy_above_hull_meV_per_atom": 296, "band_gap_eV": 3.53, "magnetic_order": "none"}, "notes_on_the_results": {"notes": ["Spin–orbit coupling doesn't change the gap in r²SCAN on this structure, and so is taken not to change HSE06's."]}, "run_times": {"this_property": ["HSE06 single point with band energies (46 atoms, 24 k-points, bands at 4 k-points): 24 s on 16 vCPUs (AMD EPYC).", "r²SCAN single point, 2 runs (46 atoms): 8 s (36 k-points) and 19 s (96 k-points) on 16 vCPUs (AMD EPYC).", "r²SCAN single point with band energies, 2 runs (46 atoms, 36 k-points): 15 s (bands at 31 k-points) and 35 s (bands at 80 k-points) on 16 vCPUs (AMD EPYC).", "r²SCAN+SOC single point with band energies (46 atoms, 36 k-points, with a search for the band edges over many further k-points): 90 s on 16 vCPUs (AMD EPYC).", "Together these used 51 vCPU-minutes.", "Of these, the runs added for a study of the band edges with spin–orbit coupling (methods run: r²SCAN, r²SCAN+SOC) used 45 vCPU-minutes.", "A calculation may also rest on runs that weren't added for it."]}}